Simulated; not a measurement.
{"formula": "ScBO3", "space_group": "R-3c", "property": "point defect", "of": {"defect": "Sc vacancy"}, "method": {"name": "HSE06 supercell at one k-point, with the atoms held where r²SCAN left them after a search in PBEsol, and corrected for its size", "program": "VASP 6.6.1, with our DFT code for the band gap and the permittivities, and pydefect 0.10.1 for the correction", "known_error": "This sort of defect wasn't checked systematically, but donors' levels deeper than 0.1 eV were 0.3 eV from measured ones on average, and anion vacancies' 0.5 eV; it binds localised holes less deeply than our study in r²SCAN, by up to 2 eV in the widest gaps."}, "notes": ["Charges from +3 to −3 were calculated, in a supercell of 80 atoms whose images lie 9.5 Å apart. There, at one mean-value k-point, away from Γ, VASP relaxed 33 defect structures with PBEsol, and then, with r²SCAN, the best at each charge that the defect held. A relaxation stops, often at its first step in the second functional, once it is predicted to gain under 4 meV more in the first or 8 meV in the second, and that gain is counted. One that runs out of steps may have up to 50 meV left. The size correction (after Kumagai and Oba) uses a static permittivity of 12.6 to 13.4 by axis.", "VASP then ran HSE06 on six of the defect's structures and on the perfect cell, with the atoms held. Those are the states that were stable in r²SCAN or might become so, and the hybrid hasn't tested any other charge. The valence-band top is the perfect cell's highest level, moved by r²SCAN's step from its k-point to the true top, and the gap of 6.3 eV is HSE06's by our DFT code.", "The remaining notes are on the crystal's structure and ground state.", "The gap in r²SCAN is typically 20 to 30% too narrow, by our tests."], "caution": "Some of these results are doubtful; see the notes after them.", "structure": {"cell": {"a": 4.763, "c": 15.302}, "sites": [["Sc", "6b", 0, 0, 0], ["B", "6a", 0, 0, 0.25], ["O", "18e", 0.2893, 0, 0.25]], "relaxed_in": "r²SCAN", "starting_structure": "a measured one from the Crystallography Open Database"}, "values": {"stable_charges": null, "transition_levels": null}, "ground_state": {"method": "r²SCAN", "program": "our DFT code", "energy_above_hull_meV_per_atom": 0, "magnetic_order": "none"}, "notes_on_the_results": {"notes": ["Its levels in HSE06 aren't settled, since not every run finished soundly.", "Counting from the valence-band top, the study from r²SCAN's energies, in the same gap, has (+3/+1) unsettled at 0.41 eV; (+1/−2) unsettled at 1.24 eV; (−2/−3) at 2.27 eV. That study's energy at a charge of −2 isn't plain r²SCAN's, whose self-interaction tends to spread a carrier. The trapped hole's energy is taken from its orbital, as calculated in the same structure without that carrier. Not all of that study's levels are settled.", "These further numbers aren't settled. By HSE06's own states, at +3, +1, 0, −2 and −3, (+1/0) lies 1.27 eV above the valence-band top, (0/−2) lies 1.56 eV above the valence-band top and (−2/−3) lies 1.74 eV above the valence-band top."]}, "run_times": {"this_property": ["Our DFT code, r²SCAN single point (10 atoms, 108 k-points): 5 s on 4 vCPUs (AMD EPYC).", "Our DFT code, HSE06 single point with band energies (10 atoms, 4×4×4 k-mesh, bands at 1 k-point): 11 s on 16 vCPUs (AMD EPYC).", "Our DFT code, r²SCAN single point with band energies (10 atoms, 196 k-points, bands at 4 k-points): 7 s on 4 vCPUs (AMD EPYC).", "Our DFT code, r²SCAN DFPT Γ-point phonons, permittivity and Born charges with their ground state (10 atoms, 108 k-points, further k-points of its own for the field's response): 11 s on 16 vCPUs (AMD EPYC).", "pydefect, finite-size charge corrections, 50 runs: 2 to 4 s each on 4 vCPUs, summing to 2.2 min.", "Its runs, timed or not, include those on the perfect crystal, and the semilocal search for the defect's structures."]}}